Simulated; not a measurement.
{"formula": "ZnSb", "space_group": "Pbca", "property": "an insulator's gap by self-consistent GW, the same whatever the starting functional", "method": {"name": "QSGW, starting from the crystal as relaxed in r²SCAN", "program": "VASP 6.6.1; our DFT code", "as_run": ["QSGW, by VASP on top of our DFT code's G₀W₀, on the structure that r²SCAN relaxed in our DFT code, without spin–orbit coupling or phonons. Starting from HSE06, the levels and orbitals are iterated in both G and the screening."], "by_quantity": ["band gap, least direct gap: QSGW"], "in_general": "Quasiparticle self-consistent GW iterates the levels and orbitals until they reproduce themselves, so it doesn't depend on the starting functional. Its screening lacks the attraction between electrons and holes and is too weak, so its gaps were 0.55 eV wider than measured ones on average over 154 crystals (Großmann and colleagues, 2025). Spin–orbit coupling and phonons, which both narrow gaps, are left out. Our DFT code calculates the first step and VASP the further cycles. Our own scripts extrapolate the first step in plane waves and k-points, add the cycles' change, corrected for their coarse mesh, and interpolate onto denser bands."}, "notes": ["QSGW, by VASP on top of our DFT code's G₀W₀, on the structure that r²SCAN relaxed in our DFT code, without spin–orbit coupling or phonons. Starting from HSE06, the levels and orbitals are iterated in both G and the screening.", "Spin–orbit coupling on Sb can narrow the gap by tenths of an eV or more where its p or d states form a band edge, above all a degenerate one."], "structure": {"cell": {"a": 6.22, "b": 7.729, "c": 8.138}, "sites": [["Zn", "8c", 0.0366, 0.1041, 0.1269], ["Sb", "8c", 0.1416, 0.5832, 0.8914]], "relaxed_in": "r²SCAN", "starting_structure": "a measured one from the Crystallography Open Database"}, "values": {"band_gap_by_QSGW_in_eV": 0.68, "least_direct_gap_by_QSGW_in_eV": 1.0}, "notes_on_the_results": {"notes": ["Band gap by QSGW: 0.68 eV, indirect, from a point near k = (0.43, 0, 0) to a point near k = (0.27, 0.24, 0.12). At their nearest, the two edges' k-points lie 0.27 Å⁻¹ apart. The least direct gap is 1.00 eV, at a point near k = (0.47, 0, 0). Here k is in the reciprocal axes of the conventional cell.", "Between the two edge states HSE06 gives a gap of 0.59 eV, one step of GW from it gives 0.65 and QSGW gives 0.68."], "on_the_method": {"caveats": ["The numerical error is about ±0.11 eV, its largest part from the first step's extrapolations."], "uncertainty_of_the_calculation": {"band gap": "0.11 eV"}}}, "run_times": {"this_calculation": ["Our DFT code, G₀W₀@HSE06 quasiparticle energies with their ground state, 3 runs (16 atoms): from 16 min (2 k-points, 1,120 bands, 105 eV screening cutoff) to 23 min (16 k-points, 996 bands, 100 eV screening cutoff) on 16 vCPUs, summing to 56 min.", "Our DFT code, G₀W₀@HSE06 quasiparticle energies with their ground state, 2 runs (16 atoms): 19 min (2 k-points, 3,889 bands, 260 eV screening cutoff) and 50 min (32 k-points, 996 bands, 100 eV screening cutoff) on 60 vCPUs (AMD EPYC).", "Our DFT code, G₀W₀@HSE06 quasiparticle energies with their ground state (16 atoms, 2 k-points, 996 bands, 100 eV screening cutoff): 10 min on 4 vCPUs (AMD EPYC).", "Our DFT code, r²SCAN single point with band energies (16 atoms, 72 k-points, bands at 7 k-points): 17 s on 4 vCPUs (AMD EPYC)."]}}